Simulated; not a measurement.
{"formula": "FeF3", "space_group": "Fd-3m", "property": "band gap and magnetic moments under pressure", "method": {"name": "r²SCAN+U (U = 2.5 eV on Fe), from cells of slightly less and more volume with the shape and atoms relaxed, at 0 K", "program": "dft", "known_error": "In our tests of r²SCAN on nine mostly stiff crystals without moments, the gap's dE/d ln V was on average 1.0 eV from the measured one and its dE/dP 7 meV per GPa, though a soft crystal's error per GPa can be many times that, and those tests say nothing of a magnet's slopes."}, "notes": ["The remaining notes are on the crystal's structure and ground state.", "A real form can lie above another if it is made at high pressure or temperature. DFT can also misrank two forms, as r²SCAN puts rutile above anatase, and hcp Co above bcc.", "In our tests on five chlorides and bromides, the gap in r²SCAN with a U was up to 1.5 eV too narrow. We have tested no fluoride, whose gap may be several eV too narrow.", "r²SCAN+U can choose the wrong magnetic order, or give one to a crystal that really has none."], "caution": "Some of these results are doubtful; see the notes after them.", "structure": {"origin_choice": 2, "cell": {"a": 10.363}, "sites": [["Fe", "16c", 0, 0, 0], ["F", "48f", 0.3106, 0.125, 0.125]], "relaxed_in": "r²SCAN+U (U = 2.5 eV on Fe)", "starting_structure": "a measured one from the Crystallography Open Database"}, "values": {"gap_slope_with_pressure_meV_per_GPa": -6.7, "gap_slope_with_log_volume_eV": 0.4, "least_direct_gap_slope_with_log_volume_eV": 0.32, "log_moment_slope_with_log_volume": 0.02, "hydrostatic_bulk_modulus_GPa": 58.9}, "measured": ["Measured on FeF3 (R-3c): bulk modulus 12 GPa (powder, high-pressure energy-dispersive X-ray diffraction).", "Measured on FeF3 (R-3c): bulk modulus 14 GPa (time-of-flight neutron powder diffraction to 8.28 GPa)."], "ground_state": {"method": "r²SCAN+U", "program": "dft", "energy_above_hull_meV_per_atom": 31, "band_gap_eV": 3.59, "magnetic_order": "antiferromagnetic"}, "notes_on_the_results": {"notes": ["With 2% less and more volume (steps of 0.02 in ln V), and the shape and atoms relaxed, in the same magnetic order, the pressure changes by +1.21 and −1.15 GPa, which is a bulk modulus of 58.9 GPa.", "The r²SCAN+U gap changes by −9 meV when squeezed and by +7 meV when stretched, so dE/d ln V is 0.40 eV and dE/dP is −6.7 meV per GPa.", "The least direct gap changes by −8 meV when squeezed and by +5 meV when stretched, so its dE/d ln V is 0.32 eV and its dE/dP is −5.5 meV per GPa.", "The integral of the spin density's size, which is 1.18 μB per atom, changes by −0.05% when squeezed and by +0.04% when stretched, so d ln m/d ln V is 0.02.", "A slope of under 1 eV in the volume is within the method's error, so even its sign is unsure.", "The remaining notes are on the crystal's structure and ground state.", "The crystal lies 31 meV per atom above another structure of this formula, a measured one (COD 1000476) in space group R-3c.", "In its magnetic order, a distortion shifts atoms by up to 0.01 Å, which is averaged out in the structure that is given."]}, "run_times": {"this_property": ["r²SCAN+U relaxation in a fixed cell, 5 runs (32 atoms, 72 k-points, spin-polarised): from 33 s (1 step) to 80 s (5 steps) on 16 vCPUs (AMD EPYC), summing to 4.3 min.", "r²SCAN+U single point with band energies, 3 runs (32 atoms, 72 k-points, bands at 21 k-points, spin-polarised): 39 to 51 s each on 16 vCPUs (AMD EPYC), summing to 2.2 min.", "Together these used 1.7 vCPU-hours."]}}